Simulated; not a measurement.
{"formula": "KCuS", "space_group": "Pnma", "property": "point defect", "of": {"defect": "Cu on K's site"}, "method": {"name": "r²SCAN+rVV10 supercell at one k-point, searched from several starting structures in PBEsol, corrected for its size, and set against HSE06's band edges", "program": "VASP 6.6.1, with our DFT code for the band edges and the permittivity, and pydefect 0.10.1 for the correction"}, "notes": ["Charges from +2 to −2 were calculated, in a supercell of 48 atoms whose images lie 12.1 Å apart. There, at one mean-value k-point, away from Γ, VASP relaxed 15 defect structures with PBEsol, and then, with r²SCAN+rVV10, the best at each charge that the defect held. A relaxation stops, often at its first step in the second functional, once it is predicted to gain under 4 meV more in the first or 8 meV in the second, and that gain is counted. One that runs out of steps may have up to 50 meV left. The size correction (after Kumagai and Oba) uses a static permittivity of 5.1 to 6.7 by axis.", "Where Cu has a partly filled d or f shell, its levels are less sure, since r²SCAN misplaces such a shell.", "An electron that might trap itself beside it wasn't sought. Only the nearest neighbours are listed, so longer bonds may be left out.", "The remaining notes are on the crystal's structure and ground state.", "A real form can lie above another if it is made at high pressure or temperature. DFT can also misrank two forms, as r²SCAN puts rutile above anatase, and hcp Co above bcc.", "r²SCAN+rVV10 puts Cu's and Ag's filled d levels too high, so such a compound's gap is typically 0.6 to 1.1 eV too narrow, and can close."], "caution": "Some of these results are doubtful; see the notes after them.", "values": {"stable_charges": null, "transition_levels": null, "formation_energy_with_fermi_level_at_valence_band_top_eV": null, "formation_energy_with_fermi_level_in_mid_gap_eV": null}, "structure": {"cell": {"a": 10.629, "b": 5.224, "c": 6.179}, "sites": [["K", "4c", 0.1556, 0.25, 0.4791], ["Cu", "4a", 0, 0, 0], ["S", "4c", 0.4114, 0.25, 0.7278]], "relaxed_in": "r²SCAN+rVV10", "starting_structure": "a calculated one from the Materials Project"}, "ground_state": {"method": "r²SCAN+rVV10", "program": "our DFT code", "energy_above_hull_meV_per_atom": 24, "magnetic_order": "none"}, "notes_on_the_results": {"notes": ["The band edges are HSE06's, by our DFT code, 2.9 eV apart. Aligned by the mean electrostatic potential, HSE06's valence-band top lies 0.70 eV below r²SCAN+rVV10's, and its conduction-band bottom 0.34 eV above r²SCAN+rVV10's, whose gap is 1.90 eV with the supercell's settings. Unless it is said below, a deep level stays put while those edges move, so its depth changes by that edge's shift.", "The defect's levels aren't settled, since the search for a trapped hole found only one that has at most a quarter of its orbital on any one atom, and whose depth this method can't give. Such a carrier can still be a small polaron that one atom shares with its neighbours. By r²SCAN or r²SCAN+rVV10, with the self-interaction taken out, most that we examined had over two thirds of their orbital on seven atoms.", "What follows is what came out all the same, and none of it is settled. The states that are counted give no level in the gap.", "At a charge of 0, it has 2 S at 2.17 Å, where K had 4 S at 3.12 to 3.16 Å and 2 Cu at 3.63 Å (of which 2 Cu are now 4.92 Å away and 2 S are now 4.12 to 4.16 Å away), and lies 1.4 Å off the site.", "At a charge of −2 it can rearrange, but the best such structure that was found misses being stable by 0.50 eV where it comes nearest: it has 3 S at 2.24 to 3.17 Å and 2 Cu at 2.44 Å, where K had 4 S at 3.12 to 3.16 Å and 2 Cu at 3.63 Å (of which 1 S is now 5.58 Å away), and lies 1.9 Å off the site.", "Formation energy, not settled: 1.21 eV with the Fermi level in mid-gap (1.21 eV at the valence-band top and 1.21 eV at the conduction-band bottom), under the conditions of growth that favour the defect most, with chemical potentials, counted from the elements at 0 K, of 0.00 eV for Cu and −1.33 eV for K, in equilibrium with elemental Cu, solid K₃Cu₄S₄ from the Materials Project and solid K₃CuS₂ (structure by analogy). These energies put the crystal 24 meV per atom above its competing phases of other formulas, which is within the functional's error, so it is taken as level with them, which narrows the chemical potentials' range or fixes them.", "These further numbers aren't settled. At a charge of +1 the search for a trapped hole found one that is bound by 0.38 eV, but only 18% of it lies on its leading atom. The distortion that traps the hole costs 0.25 eV, so that its light would peak at 2.31 eV.", "The remaining notes are on the crystal's structure and ground state.", "Another structure of this formula, one from Alexandria in space group Cmcm, lies 12 meV per atom below the crystal."], "on_the_method": {"known_error": "This sort of defect wasn't checked systematically, but donors' levels deeper than 0.1 eV were 0.4 eV from measured ones on average, and anion vacancies' 0.6 eV; formation energies were 0.5 eV off for Schottky and Frenkel pairs, nearly all in halides, and a like calculation of neutral oxygen vacancies was 0.8 eV off."}}, "run_times": {"this_property": ["Our DFT code, r²SCAN single point, 2 runs (12 atoms): 11 s (36 k-points) and 14 s (108 k-points) on 4 vCPUs (AMD EPYC).", "Our DFT code, r²SCAN single point with band energies (12 atoms, 36 k-points, bands at 67 k-points): 7 s on 16 vCPUs (AMD EPYC).", "Our DFT code, r²SCAN single point with band energies (12 atoms, 36 k-points, bands at 15 k-points): 12 s on 4 vCPUs (AMD EPYC).", "Our DFT code, HSE06 single point with band energies (12 atoms, 32 k-points, bands at 1 k-point): 89 s on 16 vCPUs (AMD EPYC).", "Our DFT code, r²SCAN single point with band energies (12 atoms, 64 k-points, bands at 4 k-points): 13 s on 4 vCPUs (AMD EPYC).", "Our DFT code, r²SCAN DFPT Γ-point phonons, permittivity and Born charges with their ground state (12 atoms, 48 k-points, further k-points of its own for the field's response): 76 s on 16 vCPUs (AMD EPYC).", "pydefect, finite-size charge corrections, 19 runs: 2 to 3 s each on 4 vCPUs, summing to 41 s.", "Its runs, timed or not, include those on the perfect crystal, and any on an element, but not those behind its hull of competing phases."]}}